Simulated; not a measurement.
{"formula": "LaMgRhSi2", "space_group": "I-4m2", "property": "band gap", "method": {"name": "HSE06, without phonons or spin–orbit coupling", "program": "dft", "known_error": "In our tests HSE06 closed several narrow gaps, of up to 0.3 eV, and an optical one of 0.75 eV. A zero can also be false where the real crystal has a lower symmetry."}, "values": {"band_gap_eV": 0.0}, "structure": {"cell": {"a": 4.167, "c": 10.858}, "sites": [["La", "2a", 0, 0, 0], ["Mg", "2c", 0, 0.5, 0.25], ["Rh", "2d", 0, 0.5, 0.75], ["Si", "4e", 0, 0, 0.3881]], "relaxed_in": "r²SCAN", "starting_structure": "a calculated one from the Open Quantum Materials Database"}, "ground_state": {"method": "r²SCAN", "program": "dft", "energy_above_hull_meV_per_atom": 49, "band_gap_eV": 0.0, "magnetic_order": "none"}, "run_times": {"this_property": ["HSE06 single point with band energies (5 atoms, 147 k-points, bands at 9 k-points): 15 s on 16 vCPUs (AMD EPYC)."]}}